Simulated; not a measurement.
{"property": "capture of carriers at a defect's level", "host": "α-Al₂O₃", "formula": "Al2O3", "space_group": "R-3c", "defect": "La on a site of Al next to Si on a site of Al", "symbol": "La_Al–Si_Al", "level": "(-1/-2)", "series": ["Capture at the levels of La_Al–Si_Al in α-Al₂O₃", "Capture at the (-1/-2) level of La_Al in α-Al₂O₃, alone and with a neighbouring defect", "Capture at the (-1/-2) level of Si_Al in α-Al₂O₃, alone and with a neighbouring defect"], "method": "Every value is calculated by DFT, and not measured, in our plane-wave PAW DFT code. Each is under its method's name: the screened hybrid HSE06; DD-r²SCAN, which is r²SCAN with a share of 1/ε∞ = 0.322 of unscreened exact exchange; the middle-range hybrid HISS; or plain r²SCAN, whose gap is too narrow. The cell has 190 sites, on r²SCAN's lattice, with one mean-value k-point and smooth cutoffs centred on 510 eV (HSE06 and HISS) and 540 eV (DD-r²SCAN and r²SCAN). Each charge's start came from a search of many sites, shapes and spins in r²SCAN and HSE06, on an earlier build. HSE06 relaxed those starts. To find two states that a downhill path joins, one charge's structure is then given the other charge and relaxed. Each method relaxed both states at those spins, and followed each along the line through the minima, with closed shells kept unpolarised. Lower electronic states were searched for at both minima's structures, and not at the other points. The points take a looser SCF tolerance than the default, which moved a test's energy by under 0.2 meV. Where the carrier leaves its orbital on the defect, the difference of the two curves is extended as a straight line. Levels have Kumagai and Oba's correction (Phys. Rev. B 89, 195205), and count from that method's own band edges. The ions beyond the cell are added, as a second vibration that a point charge displaces, to the relaxation energies, Huang–Rhys factors, light, barriers and cross-sections. Cross-sections follow Alkauskas, Yan and Van de Walle (Phys. Rev. B 90, 075202), on each method's anharmonic curves. All take HSE06's electron–phonon coupling with the bands within 26 meV of the edge, uncorrected for the cell's charge, and a point charge's Sommerfeld factor at HSE06's harmonic mean mass. That analysis is by our own code. There is no spin–orbit coupling, dispersion term, vibrational entropy or narrowing of the gap by vibrations.", "lab_check": {"result": "This kind missed most of the marks that were set before it was compared with measurements. Only its levels passed. The figures are HSE06's, mostly for Si, Ge and GaN, and no gate oxide or silicon nitride was checked.", "levels": "Passed in HSE06 and DD-r²SCAN, and missed in the other two. 55 of 57 were found, and missed by 0.13 eV on average (10% of the gap), and by up to 0.67. DD-r²SCAN's missed by 0.13, HISS's by 0.18 and r²SCAN's by 0.28. Differences within a host missed by 0.14 eV, which is 90% of their mean size, though those over 0.2 eV had the right sign in 93% of pairs. The only three in oxides (Ga₂O₃ and ZnO) were all about 0.4 eV too shallow (34 to 71% of their depth). HSE06's gaps of GaN and AlN are 8% too narrow, and the other hybrids' 5 to 16% too wide. Oxides' gaps may be further off.", "relaxation_energies": "Missed. 20 were too large by 0.17 eV on average (53% of the measured mean), as an offset and not a factor, and the other hybrids' were larger still. In GaN about 0.07 eV of that comes from how the measured ones are defined. Changes within a host were good to 28%, and those over 0.1 eV had the right sign in 96% of pairs. Ten phonon energies were 37% too low, largely as they leave out the ions beyond the cell.", "light": "Missed. All 16 energies were too low, by 0.45 eV on average (17%; DD-r²SCAN's missed by 12% and HISS's by 11%) and by up to 1.3 in ZnO, though changes over 0.2 eV within a host all had the right sign. Ten widths in GaN were within 11% on average, but their order was unreliable.", "cross_sections": "Missed badly. 30 of 44 got a value. The 16 that release under three times their relaxation energy were off by a median factor of 10, and by up to 10⁵. The other 14 were off by a median factor of about 6,000, and by up to 10¹⁰ or more, nearly all too low, as were all 7 at attractive centres.", "barriers": "Missed. The cross-sections' own had a value for only 11, which missed by 0.02 eV on average, or as much as their size. Of the 16 classical barriers on the curves, 8 were under 0.1 eV, and the rest were 0.12 to 2.3 eV. So a high barrier or a small cross-section here doesn't show that the real capture is slow."}, "known_error": "A random sample, of 69 levels of 25 defects, was repeated in HSE06 in a cell about twice as large, at one k-point. In gaps over 2 eV the levels moved by 0.3% of the gap on average, the relaxation energies by 1.5% of their mean and the barriers by 5% of theirs. In narrower gaps those were 1.3%, 7% and 27%, the last mostly in a few cases. Cross-sections typically moved under twofold, but at worst by over 10⁵ (in Ge). By the later, fuller set of those repeats, about one in nine distances between the minima, and one in seven Huang–Rhys factors, moved by 10% or more. Searching 26 crossings in all coordinates changed their barriers by about 20% of their mean, and lowered 5 by over 0.1 eV. In a small cell, VASP's HSE06 repeated 172 sums of the two relaxation energies to 0.3% of their mean in the wider gaps, and to 0.5% in the narrower. In one more it ended in another electronic state, and was 55% higher. A barrier that rests on an extended curve is rough. Searching 61 defects again, with three times the random moves, found a lower state at 7 of their 183 stable charges (4%).", "definitions": "Q is the mass-weighted distance along the straight line from the higher charge's minimum (x = 0) to the lower's (x = 1). A charge's relaxation energy is its energy at the other's structure above its own minimum. Its phonon energy is from the cell's curvature along Q about that minimum, and its Huang–Rhys factor counts the phonons in its relaxation. A barrier on the curves is the least classical energy at which the two states meet, with the carrier at its band's edge. Tunnelling or a crossing off the line can make a real activation energy far lower, and a repulsive centre's field adds to it. Marcus's is (released − λ)²/4λ, for the mean relaxation energy λ, where the two are within twofold. A capture is inverted if it releases more than the final charge's relaxation energy. Light's energies are vertical ones, between the level and that band's edge. They're given where they lie in the gap and both charges keep the carrier on the defect, and don't show that it glows. A width is at half height, for a Gaussian. It takes one vibration along the line for all those in the cell, and so is narrower than they would give wherever soft and stiff ones both take part. A cross-section is for direct capture by many phonons alone, into one final structure, and is the coefficient over √(3kT/m), with the density-of-states mass. It leaves out capture through excited or hydrogen-like states, other vibrations, Auger capture and light, so a real one can be far larger. The carrier is taken to be in its band, though many oxides trap holes by themselves. A host's atom between the sites, with an empty site beside it, has sometimes just swung aside by about 1 Å, with its bonds whole. A small v is a vacancy.", "notes_with_values_in_HSE06_unless_they_name_another_method": ["Some of these results are doubtful; see the notes after them."], "band_gap_eV": {"HSE06": 8.11, "DD-r²SCAN": 10.15, "HISS": 9.45, "r²SCAN": 7.15}, "level_above_valence_band_eV": {"HSE06": 7.61, "DD-r²SCAN": 8.69, "HISS": 8.37, "r²SCAN": 6.73}, "distance_between_the_minima_u½Å": {"HSE06": 4.04, "DD-r²SCAN": 4.08, "HISS": 4.11, "r²SCAN": 3.95}, "longest_move_of_an_atom_Å": {"HSE06": 0.39, "DD-r²SCAN": 0.4, "HISS": 0.4, "r²SCAN": 0.37}, "part_of_each_relaxation_energy_from_ions_beyond_the_cell_eV": 0.39, "states": [{"charge": -1, "net_spin_μB": 0, "structure_in_HSE06": "One La lies 0.51 Å from a 6-fold site of Al, with 10 O at 2.07 to 3.05 Å. One Si lies between the sites, with 3 O at 1.68 to 1.72 Å. A 6-fold site of Al is empty, 2.72 Å from the La and 1.47 Å from the Si. Those two atoms are 3.54 Å apart.", "relaxation_energy_eV": {"HSE06": 2.5, "DD-r²SCAN": 2.73, "HISS": 2.78, "r²SCAN": 2.39}, "phonon_energy_meV": {"HSE06": 38, "DD-r²SCAN": 38, "HISS": 38, "r²SCAN": 37}, "Huang_Rhys_factor": {"HSE06": 60.0, "DD-r²SCAN": 64.0, "HISS": 66.0, "r²SCAN": 57.0}}, {"charge": -2, "net_spin_μB": 1, "structure_in_HSE06": "One La lies 0.49 Å from a 6-fold site of Al, with 8 O at 2.06 to 2.94 Å. One Si lies between the sites, with 3 O at 1.81 to 1.94 Å. A 6-fold site of Al is empty, 2.56 Å from the La and 1.09 Å from the Si. Those two atoms are 3.05 Å apart.", "relaxation_is_a_rough_one_from_an_extended_curve_in": "HSE06, DD-r²SCAN, HISS and r²SCAN", "relaxation_energy_eV": {"HSE06": 2.95, "DD-r²SCAN": 3.08, "HISS": 3.05, "r²SCAN": 2.78}, "phonon_energy_meV": {"HSE06": 37, "DD-r²SCAN": 38, "HISS": 38, "r²SCAN": 37}, "Huang_Rhys_factor": {"HSE06": 73.0, "DD-r²SCAN": 73.0, "HISS": 73.0, "r²SCAN": 68.0}}], "electron_capture": {"reaction": "La_Al–Si_Al(-1) + e⁻ → La_Al–Si_Al(-2)", "centre": "repulsive", "energy_released_eV": {"HSE06": 0.5, "DD-r²SCAN": 1.46, "HISS": 1.08, "r²SCAN": 0.42}, "barrier_rests_on_an_extended_curve_in": "HSE06 and r²SCAN", "Marcus's_barrier_eV": {"HSE06": 0.45, "DD-r²SCAN": 0.18, "HISS": 0.29, "r²SCAN": 0.45}, "absorbed_light_that_frees_the_carrier_eV": {"HSE06": 3.0, "DD-r²SCAN": 4.18, "HISS": 3.86, "r²SCAN": 2.81}, "direct_multiphonon_cross_section_at_300_K_cm²": {"HSE06": "under 1e-24", "DD-r²SCAN": 2.5e-20, "HISS": 1.9e-22, "r²SCAN": "under 1e-24"}, "in_HSE06": {"coupling_eV_per_u½Å": 0.041, "coupling_taken_at": "La_Al–Si_Al(-2)", "Sommerfeld_factor_at_300_K": 0.011}}, "hole_capture": {"reaction": "La_Al–Si_Al(-2) + h⁺ → La_Al–Si_Al(-1)", "centre": "attractive", "energy_released_eV": {"HSE06": 7.61, "DD-r²SCAN": 8.69, "HISS": 8.37, "r²SCAN": 6.73}, "barrier_rests_on_an_extended_curve_in": "HSE06, DD-r²SCAN, HISS and r²SCAN", "barrier_on_the_curves_eV": {"HSE06": "over 2.5", "DD-r²SCAN": "over 2.5", "HISS": "over 2.5", "r²SCAN": "over 2.5"}, "Marcus's_barrier_eV": {"HSE06": 2.2, "DD-r²SCAN": "over 2.5", "HISS": "over 2.5", "r²SCAN": 1.66}, "emitted_light_eV": {"HSE06": 5.12, "DD-r²SCAN": 5.97, "HISS": 5.59, "r²SCAN": 4.34}, "its_width_at_0_K_eV": {"HSE06": 0.67, "DD-r²SCAN": 0.7, "HISS": 0.71, "r²SCAN": 0.66}, "doubts_on_the_cross_section": "In HSE06 the capture releases over three times its relaxation energy, where one vibration gives far too little, and other routes usually take over. An attractive centre often captures much faster through its hydrogen-like states.", "direct_multiphonon_cross_section_at_300_K_cm²": {"HSE06": "under 1e-24", "DD-r²SCAN": "under 1e-24", "HISS": "under 1e-24", "r²SCAN": "under 1e-24"}, "in_HSE06": {"coupling_eV_per_u½Å": 0.11, "coupling_taken_at": "La_Al–Si_Al(-2)", "Sommerfeld_factor_at_300_K": 31.0}}, "agreement_between_methods": {"the_level_lies": {"in the gap's upper half": "HSE06, DD-r²SCAN, HISS and r²SCAN"}, "the_lower_barrier_on_the_curves_is": {"the electron's": "HSE06, DD-r²SCAN, HISS and r²SCAN"}, "the_electron's_capture_is": {"not inverted": "HSE06, DD-r²SCAN, HISS and r²SCAN"}, "the_hole's_capture_is": {"inverted": "HSE06, DD-r²SCAN, HISS and r²SCAN"}, "range_of_λ_among_the_hybrids_as_percent_of_its_mean": 7}, "atoms_in_HSE06": {"orbital_that_takes_the_carrier": "By Löwdin's projections at x = 0.5 and one k-point, which can make like atoms differ, it has 48% on Si1 (mostly p), 14% on La1 (mostly d), 8% on O1 (mostly p) and 8% on O3 (mostly p), and 2% on the half of the atoms that is furthest from the defect.", "bonds_and_near_distances_that_change_most_Å_from_-1_to_-2": ["O3–Si1 1.718 → 1.941", "O13–Al1 2.021 → 2.236", "Al1–O11 2.004 → 2.200", "Al1–O12 1.997 → 2.187", "O10–La1 3.049 → 3.227", "Al1–O9 2.045 → 1.889"], "columns": "atom | place at x = 0, in Å from the defect's middle | move to x = 1, in Å | moments at x = 0 and 1, in μB | Bader charges likewise", "nearest_atoms": ["La1 | 1.49 0.84 1.12 | -0.11 -0.06 -0.11 | 0.00 0.11 | 2.12 2.07", "Si1 | -0.76 -0.43 -1.30 | 0.07 0.06 0.38 | 0.00 0.43 | 1.79 1.12", "O1 | 0.08 0.96 -0.84 | 0.08 0.28 -0.08 | 0.00 0.09 | -1.69 -1.70", "O2 | -2.35 -0.33 -0.71 | -0.12 0.05 0.03 | 0.00 0.04 | -1.73 -1.75", "O3 | 0.00 -1.86 -0.73 | 0.10 -0.26 0.04 | 0.00 0.08 | -1.73 -1.74", "O4 | 0.53 -0.93 1.61 | 0.02 -0.05 0.10 | 0.00 0.04 | -1.57 -1.59", "O5 | -1.44 0.92 1.60 | 0.00 0.01 0.01 | 0.00 0.02 | -1.70 -1.70", "O6 | 0.70 2.82 1.52 | 0.03 -0.01 0.00 | 0.00 0.00 | -1.64 -1.65", "O7 | 3.66 0.85 1.52 | -0.07 -0.01 -0.01 | 0.00 0.00 | -1.65 -1.67", "O8 | -1.65 -1.80 1.62 | 0.00 0.00 0.01 | 0.00 0.01 | -1.70 -1.70", "Al1 | -0.73 -0.42 -3.60 | 0.01 0.00 0.26 | 0.00 0.03 | 2.53 2.53", "O9 | -1.77 -2.05 -2.94 | 0.05 0.09 0.03 | 0.00 0.01 | -1.73 -1.74", "O10 | 2.54 2.31 3.58 | 0.01 0.00 0.01 | 0.00 0.00 | -1.72 -1.72", "O11 | -2.18 -0.41 -4.97 | -0.01 0.01 0.00 | 0.00 0.00 | -1.73 -1.72", "O12 | 0.00 -1.67 -4.97 | 0.00 -0.01 0.00 | 0.00 0.00 | -1.73 -1.72", "O13 | 0.00 0.85 -4.99 | 0.02 0.02 -0.02 | 0.00 0.00 | -1.73 -1.72"]}, "curves_in_HSE06": {"columns": "x | Q in u½Å | the cell's energy in eV above its own minimum, of La_Al–Si_Al(-1) | of La_Al–Si_Al(-2). Brackets mark a point that the curve leaves out, as one charge's electrons are changing their state there or before it, and a dash one that wasn't obtained.", "points": ["-0.92 | -3.71 | 2.614 | (3.895)", "-0.68 | -2.77 | 1.411 | (2.714)", "-0.46 | -1.84 | 0.611 | (1.933)", "-0.23 | -0.94 | 0.154 | (1.490)", "0.00 | 0.00 | 0.000 | (1.337)", "0.25 | 1.01 | 0.165 | (1.306)", "0.50 | 2.02 | 0.627 | 0.685", "0.75 | 3.03 | 1.308 | 0.172", "1.00 | 4.04 | 2.101 | 0.000", "1.22 | 4.95 | 2.867 | 0.126", "1.50 | 6.05 | 3.910 | 0.575", "1.79 | 7.24 | 5.276 | 1.433", "2.06 | 8.30 | (6.814) | 2.646"]}, "host_crystal": {"primitive_cell_Å": ["-4.7596 0.0000 0.0000", "2.3798 -4.1219 0.0000", "-2.3798 1.3740 4.3321"], "supercell_matrix": [[-2, -3, -1], [0, 2, -1], [3, 0, -1]], "nearest_image_Å": 12.7, "means_over_directions_in_r²SCAN": {"optical_permittivity": 3.1, "static_permittivity": 10.1, "mean_longitudinal_optical_phonon_meV": 108}, "masses_of_one_band_and_valley_in_HSE06": {"electron": {"density_of_states": 0.38, "harmonic_mean": 0.38}, "hole": {"density_of_states": 2.1, "harmonic_mean": 0.9}}}, "notes_on_the_results": {"notes_with_values_in_HSE06_unless_they_name_another_method": ["In La_Al–Si_Al(-1), Si has left its site.", "In La_Al–Si_Al(-2), Si has left its site.", "La_Al–Si_Al(-2) is never the lowest charge (a negative U), by at least 0.14 eV: -1 and -3 are equal at 7.47 eV from the valence band's edge."]}, "run_times": ["HSE06 relaxation and search for lower electronic states in our DFT code, 3 runs (190 atoms): 20 to 26 s each on one H100.", "HSE06 in our DFT code: both charges' relaxations, the points of both curves, and the searches for lower electronic states (190 atoms): 202 s on one H100.", "HSE06 relaxation of the perfect supercell, and band edges in the primitive cell, in our DFT code (190 atoms): 22 s on one H200.", "HSE06 electron–phonon couplings with the band edges in our DFT code (190 atoms): 95 s on one H100.", "DD-r²SCAN in our DFT code: both charges' relaxations, the points of both curves, and the searches for lower electronic states (190 atoms): 246 s on one H100.", "DD-r²SCAN relaxation of the perfect supercell, and band edges in the primitive cell, in our DFT code (190 atoms): 14 s on one H200.", "HISS in our DFT code: both charges' relaxations, the points of both curves, and the searches for lower electronic states (190 atoms): 248 s on one H100.", "HISS relaxation of the perfect supercell, and band edges in the primitive cell, in our DFT code (190 atoms): 28 s on one H200.", "r²SCAN in our DFT code: both charges' relaxations, the points of both curves, and the searches for lower electronic states (190 atoms): 715 s on 32 vCPUs (Intel Xeon 6975P-C).", "r²SCAN relaxation of the perfect supercell, and band edges in the primitive cell, in our DFT code (190 atoms): 12 s on 32 vCPUs (AMD EPYC)."]}